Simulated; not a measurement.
{"formula": "Ba3CrTi2O9", "space_group": "C2/m", "property": "refractive index and optical absorption", "method": {"name": "r²SCAN+U by independent particles, moved to HSE06's gap, without excitons, local fields, phonons or spin–orbit coupling", "program": "dft", "known_error": "We have no test on magnets, and in our tests on 54 other crystals with direct gaps over 1.2 eV, it missed the refractive index measured below the gap by 3% on average."}, "notes": ["HSE06 can hold up moments and open a false gap in a compound that is really a metal, as many with one d electron or a mixed valence are.", "The onsets share the error of HSE06's gap. In our tests on 44 magnetic insulators of 3d metals, HSE06 missed the measured gap, mostly an edge of absorption, by 0.7 eV on average, and was usually too wide.", "The remaining notes are on the crystal's structure and ground state.", "r²SCAN+U can choose the wrong magnetic order, or give one to a crystal that really has none.", "With a U, an order of the d orbitals can distort a crystal far more than it really does."], "caution": "Some of these results are doubtful; see the notes after them.", "values": {"refractive_index_at_long_wavelengths": 2.35, "electronic_permittivity": 5.53, "refractive_index_at_589_nm": 2.57, "refractive_index_at_589_nm_by_polarisation": {"at 35° from a": 2.37, "at 35° from c": 2.62, "along b": 2.69}, "birefringence_at_long_wavelengths": 0.118, "birefringence_at_589_nm": 0.321, "abbe_number": null, "onset_of_direct_absorption_at_1_per_μm_eV": 2.19, "onset_above_band_gap_eV": 0.46, "onset_of_direct_absorption_at_10_per_μm_eV": 3.26, "direct_absorption_at_589_nm_per_μm": 0.11, "efficiency_of_an_ideal_solar_cell_0.5_μm_thick_by_direct_absorption_percent": 14.6}, "structure": {"cell": {"a": 9.765, "b": 5.601, "c": 6.883, "beta": 90.5}, "sites": [["Ba", "2a", 0, 0, 0], ["Ba", "4i", 0.3336, 0, 0.6647], ["Cr", "2c", 0, 0, 0.5], ["Ti", "4i", 0.3311, 0, 0.168], ["O", "2b", 0, 0.5, 0], ["O", "4e", 0.25, 0.25, 0], ["O", "4i", 0.1705, 0, 0.3314], ["O", "8j", 0.0802, 0.2438, 0.6626]], "relaxed_in": "r²SCAN+U (U = 1 eV on Cr and 1.4 eV on Ti)", "starting_structure": "a calculated one from the Alexandria database"}, "ground_state": {"method": "r²SCAN+U", "program": "dft", "energy_above_hull_meV_per_atom": 42, "magnetic_order": "antiferromagnetic"}, "notes_on_the_results": {"notes": ["Every transition is moved up by 1.35 eV, which makes the least direct gap 1.80 eV, as in HSE06. The band gap in HSE06 is 1.72 eV, and without phonons nothing is absorbed between the two.", "The transition across r²SCAN+U's least direct gap is forbidden or nearly so: its Kane energy 2|p|²/m is under 0.01 eV. The first transition at that point whose mean Kane energy is 1 eV or more lies 2.19 eV higher.", "Direct absorption that is under 1 per μm, but can still matter in a thick piece, begins at the least direct gap of 1.80 eV.", "Some polarisation reaches 1 per μm at 2.16 eV, and at 4.07 eV all of them do, a spread of 1.90 eV. The first polarisation lies along b and the last at 35° from a, 90° apart.", "Up to 9 eV, the mean ε₂, smoothed, has peaks of 1.8 at 3.4 eV, 8.5 at 5.8 eV and 4.0 at 7.5 eV.", "Light of 589 nm lies above the direct gap, so the index there is the real part of a complex one, which we haven't tested and which can change fast with the wavelength. The mean index rises by 0.0960 from 656 to 486 nm, for an Abbe number of 16.3, which doesn't count, since the crystal absorbs at or near those wavelengths.", "Sunlight (AM1.5G) offers 21.9 mA/cm² above the band gap of 1.72 eV, of which a film 500 nm thick on a mirror, with no reflection at its front, absorbs 11.3 by direct transitions. With only the radiative loss of a perfect absorber with that gap, a film's efficiency would be 14.6%. That is as uncertain as the absorption near the edge.", "The shift exceeds the gap that it corrects, so the strength of the absorption near the edge is uncertain. Where that absorption is strong, the index is uncertain too, even at long wavelengths. In a magnet one shift for all transitions is crude, and those within an ion's own shell, which colour many such crystals, are missing.", "The remaining notes are on the crystal's structure and ground state.", "The crystal's structure is within 0.1 Å of space group P-3m1.", "The crystal's relaxation began in space group P-3m1 with 15 atoms in the primitive cell, and didn't keep that symmetry.", "In our tests on oxides of tetravalent or pentavalent Cr, so narrow a gap in r²SCAN with a U was typically a quarter of HSE06's. So it may be several times too narrow, though the only one that we could set against measurement was too wide."]}, "run_times": {"this_property": ["HSE06 single point with band energies (30 atoms, 30 k-points, bands at 4 k-points, spin-polarised): 99 s on 16 vCPUs (AMD EPYC).", "r²SCAN+U single point with independent-particle optics, 2 runs (30 atoms, 240 k-points, spin-polarised): 4.1 min (1 k-point for the optics, 95 empty bands) and 3.1 h (144 empty bands) on 16 vCPUs (AMD EPYC).", "Together these used 51 vCPU-hours."]}}